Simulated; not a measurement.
{"formula": "Gd3Ga5O12", "space_group": "Ia-3d", "property": "vacancy", "of": {"defect": "Gd vacancy", "charge": 0}, "method": {"name": "r²SCAN supercell, relaxed in a fixed cell", "program": "dft", "known_error": "In 25 pure metals the vacancy's energy was 0.3 eV from the measured one on average and up to 1.1 eV off, and five vacancies other than O's in compounds with a gap were 0.2 to 1.1 eV too low; no alloy or metallic compound was checked, and of magnetic compounds only two oxides, whose O vacancies were 0.3 and 0.9 eV too high."}, "notes": ["It is in an antiferromagnetic supercell of 80 atoms that repeats every 10.7 Å.", "In the compound the chemical potential of Gd is at most its element's, and wherever it is lower, the vacancy costs less by as much.", "Only the neutral defect was calculated, though in a crystal with a gap a charged one may cost less.", "The remaining notes are on the crystal's structure and ground state.", "The gap in r²SCAN is typically 20 to 30% too narrow, by our tests.", "r²SCAN can choose the wrong magnetic order, or give one to a crystal that really has none."], "caution": "Some of these results are doubtful; see the notes after them.", "structure": {"cell": {"a": 12.376}, "sites": [["Gd", "24c", 0.125, 0, 0.25], ["Ga", "16a", 0, 0, 0], ["Ga", "24d", 0.375, 0, 0.25], ["O", "96h", 0.0286, 0.0539, 0.6493]], "relaxed_in": "r²SCAN", "starting_structure": "a measured one from the Crystallography Open Database"}, "values": {"formation_energy_with_its_atom_put_in_its_element_eV": 14.82, "the_same_with_no_atom_moved_eV": 15.68, "element_as": "ferromagnetic hcp Gd (space group P6_3/mmc)", "change_of_net_moment_muB": 4.0}, "ground_state": {"method": "r²SCAN", "program": "dft", "energy_above_hull_meV_per_atom": 0, "magnetic_order": "antiferromagnetic", "kind_of_order_is_decided_in_this_method": false}, "notes_on_the_results": {"notes": ["A magnetic order or a slight distortion makes its Gd atoms unlike, and this is the cheapest that was calculated.", "Relaxing moves the nearest atoms: 8 O by 0.16 Å outwards on average.", "The crystal's gap in r²SCAN is 4.05 eV, and the vacancy leaves 3.0 empty states in it, about 0.5 eV above the valence band (from 0.1 to 0.7 eV in this cell). Its filled levels lie up to about 0.2 eV above the valence band.", "Many real oxides, nitrides and halides trap a hole on one or two anions beside a cation's vacancy, and a functional without exact exchange tends to spread it. So such a vacancy's empty levels may lie much deeper in the gap, and nothing here shows that it is a shallow acceptor.", "A learned potential (PET-OMat) gave DFT its first guesses. It also pushed the atoms around this vacancy to look for other minima, and the lowest that it reached in that way led DFT to a higher form. Eight further starting structures for DFT had a new bond between two of the vacancy's anions. Those gave no clearly lower form. Also relaxed: another Gd from its first guess, 0.04 eV higher (its largest move is O's 0.17 Å); Gd from a pushed guess, 0.12 eV higher (its largest move is O's 0.86 Å, its shortest new contact is O–O at 1.35 Å and its highest filled level lies about 0.3 eV above the valence band); another Gd from a pushed guess, 0.12 eV higher (its largest move is O's 0.86 Å, its shortest new contact is O–O at 1.35 Å and its highest filled level lies about 0.3 eV above the valence band); another Gd from a starting structure with bonded anions, 0.68 eV higher; Gd from a starting structure with bonded anions, 0.68 eV higher; Gd from a starting structure with bonded anions, 0.78 eV higher; another Gd from a starting structure with bonded anions, 0.79 eV higher.", "The remaining notes are on the crystal's structure and ground state.", "The magnetic order is undecided, since the lowest states are too close to rank with confidence.", "The gap depends on the order: in r²SCAN and on the same k-points, another state, with a net moment of 7.0 μB per formula unit, has a gap that is 0.07 eV narrower."]}, "run_times": {"this_property": ["The learned potential PET-OMat, relaxations of a supercell with a vacancy (79 atoms, 2 defect positions): 1.8 min on 16 vCPUs (AMD EPYC).", "r²SCAN relaxation in a fixed cell, 14 runs (2×2×2 k-mesh, spin-polarised): from 73 s (80 atoms, 5 steps) to 5.9 min (79 atoms, 17 steps) on 16 vCPUs (AMD EPYC), summing to 43 min.", "r²SCAN single point, 11 runs (spin-polarised): from 30 s (80 atoms, 2×2×2 k-mesh) to 3.5 min (79 atoms, 3×3×3 k-mesh) on 16 vCPUs (AMD EPYC), summing to 17 min.", "Together these used 17 vCPU-hours.", "Its runs, timed or not, include those on the perfect crystal, but not any shared ones behind its element's energy."]}}